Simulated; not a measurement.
{"material": "amorphous Hf₅₂Nb₂₂Ti₁₅Al₁₁ oxide", "family": "amorphous high-κ oxides", "design": {"base": "Hf", "second": "Nb", "second_percent": 22, "third": "Al", "third_percent": 11, "fourth": "Ti", "fourth_percent": 15, "nitrogen": 0}, "nominal_atomic_percent": {"Al": 3.6, "Hf": 17.02, "Nb": 7.2, "O": 67.27, "Ti": 4.91}, "method": "The learned potential PET-MAD-S 1.6 cooled 6 melts of about 99 atoms (starting temperature 4000 to 4400 K) at 87 to 96 K/ps, with its pressure corrected to DFT's, to 45% of their starting temperature, and then to 300 K in a few ps. r²SCAN+rVV10 then relaxed each glass's atoms and volume at 0 K. Springs kept the hot anions from pairing. So fast a quench leaves more disorder than a real glass has, and the composition may really crystallise or unmix. VASP then calculated the cells in r²SCAN+rVV10 at one k-point, without spin. A cell counts as relaxed if no force is over 0.15 eV/Å. A learned potential proposes how the ions follow a strain or a field, and directions in which it slides are pinned. That can leave one cell's modulus a fifth too high. The moduli are Voigt's averages, an upper bound. Neighbours are counted within 1.32 times the cation's usual distance to its three nearest anions, and their means are over the cations. The mean bond length averages each kind of bond's median. The formation energy is from the elements' crystals and molecules, whose runs had their own cutoff and k-meshes, with no correction. The electrons' responses are plain r²SCAN's. The spectrum is of independent electrons on a finer mesh, with the empty bands raised by HSE06's shift. Tauc's line is fitted where α is 30,000 to 200,000 per cm, and no gap is given where it ends well below the cells' lowest transitions. The index is at 633 nm, from ε∞ in a finite field, with that spectrum's dispersion.", "check_against_measurements": {"summary": "Against measurements on dense films and bulk glasses of oxides and oxynitrides, this method's mean error, and its root-mean-square error in a change, were: density 1% low and 5% (45 cases); Young's modulus 18% low and 21% (29 cases); index 1% high and 3% (34 cases); dielectric constant κ 3% low and 37% (76 cases); Tauc gap 13% low and 23% (31 cases, and 1 with no value). Over amorphous materials of all sorts, they were 1% high and 2% for 50 bond lengths, and 1% high and 13% for 53 coordination numbers. No formation energy or thermal conductivity was compared.", "properties": {"density": {"bar": "met", "least_change_taken_as_resolved": "12%"}, "Young's modulus": {"bar": "missed, with an error in a change of 21% (23% among films), against a bar of 11% and 64% for predicting no change", "least_change_taken_as_resolved": "26%"}, "refractive index": {"bar": "missed, with an error in a change of 4.1% among films, against a bar of 3.5% and 19% for predicting no change", "least_change_taken_as_resolved": "7%"}, "dielectric constant κ": {"bar": "missed, with an error in a change of 37% (45% among films), against a bar of 15% and 90% for predicting no change", "least_change_taken_as_resolved": "57%"}, "Tauc gap": {"bar": "missed, with an error in a change of 23%, against a bar of 9% and 39% for predicting no change", "least_change_taken_as_resolved": "26%"}, "mean bond length": {"bar": "missed, with an error in a change of 2.7% among films, against a bar of 2% and 22% for predicting no change", "least_change_taken_as_resolved": "4%"}, "mean coordination number": {"bar": "missed, with an error in a change of 13% (15% among films), against a bar of 10% and 69% for predicting no change", "least_change_taken_as_resolved": "17%"}}}, "density_g_per_cm3": {"mean": 6.96, "standard_error": 0.103, "cells": 6}, "youngs_modulus_gpa": {"mean": 120.788, "standard_error": 2.222, "cells": 6}, "refractive_index": {"mean": 2.143, "standard_error": 0.014, "cells": 4}, "static_dielectric_constant": {"mean": 20.144, "standard_error": 0.53, "cells": 4}, "tauc_gap_ev": {"mean": 4.338, "standard_error": 0.032, "cells": 4}, "mean_coordination": {"mean": 5.933, "standard_error": 0.079, "cells": 6}, "mean_bond_length_angstrom": {"mean": 2.032, "standard_error": 0.006, "cells": 6}, "formation_energy_ev_per_atom": {"mean": -3.401, "standard_error": 0.011, "cells": 6}, "reuss_lower_bound_on_youngs_modulus_gpa": 106.815, "neighbours": {"Al": {"O": {"number": 4.524, "median_distance_angstrom": 1.798}}, "Hf": {"O": {"number": 6.451, "median_distance_angstrom": 2.107}}, "Nb": {"O": {"number": 5.674, "median_distance_angstrom": 1.974}}, "O": {"Al": {"number": 0.237, "median_distance_angstrom": 1.798}, "Hf": {"number": 1.641, "median_distance_angstrom": 2.107}, "Nb": {"number": 0.608, "median_distance_angstrom": 1.974}, "Ti": {"number": 0.399, "median_distance_angstrom": 1.956}}, "Ti": {"O": {"number": 5.517, "median_distance_angstrom": 1.956}}}, "spectrum": {"note": "Near and below the gap it includes the defect states that so fast a quench leaves.", "photon_energy_ev": [3.3, 3.8, 4.3, 4.8, 5.3, 5.8, 6.3, 6.8, 7.3], "epsilon_2": [0.0, 0.0, 0.044, 0.437, 1.605, 2.891, 3.565, 3.844, 4.276]}, "notes_on_the_results": {"remarks": ["HSE06's highest filled and lowest empty levels at Γ, which may be a defect's, lie 4.27, 3.93, 4.50, 4.34 eV apart in the cells. It puts the six levels on each side of the gap 1.18 eV further apart, on average, than r²SCAN does.", "Tauc's line is fitted to the cells' mean r²SCAN spectrum of independent electrons, raised by that much, where α is 30,000 to 200,000 cm⁻¹. α first reaches 10,000 cm⁻¹ at 4.55 eV and 100,000 cm⁻¹ at 5.15 eV.", "The cells' own indices are 2.132, 2.110, 2.177, 2.153, and those cells' mean density is 6.980 g/cm³."]}, "run_times": ["melt and quench on the learned potential PET-MAD-S 1.6 (with VASP's single points, to correct its pressure), 6 runs (97 to 104 atoms): 6,238 to 10,594 s each on 4 vCPUs (AMD EPYC).", "r²SCAN+rVV10 relaxation in VASP, 6 runs (97 to 104 atoms): 543 to 2,341 s each on 16 vCPUs (AMD EPYC, Intel Xeon).", "r²SCAN response to a field in VASP, 4 runs (97 to 104 atoms): 1,676 to 3,125 s each on 16 vCPUs (AMD EPYC).", "r²SCAN+rVV10 force constants in VASP, 4 runs (97 to 104 atoms): 901 to 1,323 s each on 16 vCPUs (AMD EPYC).", "r²SCAN+rVV10 elastic constants in VASP, 6 runs (97 to 104 atoms): 1,138 to 1,976 s each on 16 vCPUs (AMD EPYC).", "HSE06 levels in VASP, 4 runs (97 to 104 atoms): 207 to 356 s each on 16 vCPUs (AMD EPYC).", "r²SCAN optical spectrum in VASP, 4 runs (97 to 104 atoms): 795 to 963 s each on 16 vCPUs (AMD EPYC)."]}